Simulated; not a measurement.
{"formula": "GaIrO4", "space_group": "I4_1md", "property": "surface energy and work function", "of": {"face": "(1 0 0)", "termination": "O, with GaIrO2 at 1.24 Å beneath it as cut"}, "method": {"name": "r²SCAN on a slab", "program": "dft", "known_error": "In our r²SCAN tests on four faces of Fe and Ni, work functions were 0.25 to 1.0 eV too low, and Fe's mean surface energy matched measurement; other magnets' are untested."}, "notes": ["The slab was started in the crystal's magnetic order, and no other was tried at the face.", "The surface stress is rough: in our test on one face of a metal, it went from 0.8 to 1.9 N/m with the mesh and the thickness.", "The moments are sizes, for each element's outermost atoms, however deep those lie. Each is within a sphere whose radius is about 0.4 of its atom's shortest bond, so a change in that bond at the face changes the value by that alone.", "The cut breaks 5.1 Ga–O (1.94 Å) and 5.1 Ir–O (1.93 Å) bonds per nm², for the two new faces together.", "The slab is bare and stoichiometric. A learned potential (PET-OMat) chose its cut and starting positions, from which r²SCAN relaxed it. A reconstruction may have been missed, and no other thickness was tried.", "The values leave out spin–orbit coupling.", "The remaining notes are on the crystal's structure and ground state.", "Without a U, r²SCAN can turn an insulating oxide or halide with moments into a metal.", "The magnetic orders were compared without spin–orbit coupling, which is strong on Ir, and can change which is lowest.", "r²SCAN can give a metal moments that are too large, or that the real one lacks, and can choose the wrong order."], "caution": "The crystal's structure or ground state is in some doubt; see the notes after the results.", "values": {"surface_energy_J_per_m2": 1.24, "work_function_eV": 6.28, "tensile_surface_stress_averaged_over_directions_N_per_m": 2.2, "outer_atoms_move_out_from_slab_middle_A": {"O": 0.04}, "moment_within_spheres_of_topmost_atoms_μB": {"Ir": {"least": 0.37, "greatest": 0.81}}, "their_moment_within_spheres_in_the_crystal_μB": {"Ir": 0.52}}, "structure": {"cell": {"a": 6.349, "c": 6.137}, "sites": [["Ga", "4a", 0, 0, 0], ["Ir", "4a", 0, 0, 0.4872], ["O", "8b", 0, 0.1948, 0.2429], ["O", "8b", 0, 0.1953, 0.7396]], "relaxed_in": "r²SCAN", "starting_structure": "a calculated one, made by putting other elements into a structure from the Materials Project or the Crystallography Open Database and relaxing it with the learned potential PET-OMat", "slab": {"atoms": 48, "thickness_A": 12.7, "surface_cell": {"a": 6.14, "b": 6.35, "gamma": 90.0}}}, "ground_state": {"method": "r²SCAN", "program": "dft", "energy_above_hull_meV_per_atom": 0, "magnetic_order": "antiferromagnetic"}, "notes_on_the_results": {"notes": ["The remaining notes are on the crystal's structure and ground state.", "Spin–orbit coupling takes the ground state's density of states at the Fermi level from 0.13 to 0.24 per eV per atom.", "By the formula's charges, its Ir has four 5d electrons, and in an octahedron spin–orbit coupling usually leaves such an ion with no moment (J = 0). So the real crystal may well have no moments on Ir, and no order of them. In our tests K₂OsBr₆ and Ba₂YIrO₆ kept their moments even with the coupling, though both are really non-magnetic (Warzanowski et al., doi:10.1103/PhysRevB.108.125120, 2023; and Hammerath et al., arXiv:1707.06027, 2017).", "Spin–orbit coupling takes the ground state's largest spin moment from 0.53 to 0.33 μB."]}, "run_times": {"this_property": ["The learned potential PET-OMat, first guess at the structure, which DFT may not use (12 atoms): 8 s on 4 vCPUs (AMD EPYC).", "The learned potential PET-OMat, screening and relaxations of candidate slabs, 3 runs (at most 96 atoms): from 2.3 min (1 face) to 6.8 min (13 faces) on 16 vCPUs (AMD EPYC), summing to 11 min.", "r²SCAN relaxation in a fixed cell, 4 runs (spin-polarised, cell with vacuum, 6 steps): from 85 s to 2.5 min (both of those: 36 atoms, 49 k-points) on 16 vCPUs, summing to 7.4 min.", "r²SCAN single point, 6 runs (spin-polarised): from 62 s (12 atoms, 1,500 k-points) to 2.6 min (36 atoms, 100 k-points, cell with vacuum) on 16 vCPUs (AMD EPYC), summing to 11 min.", "Together these used 7.9 vCPU-hours.", "These runs were for 3 cuts of its faces together."]}}